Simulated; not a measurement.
{"formula": "ScTi2Zn6", "space_group": "P6/mmm", "property": "optical response and colour of a metal", "method": {"name": "r²SCAN", "program": "dft", "known_error": "In our tests on 21 metals, its reflectance near 633 nm missed the measured one by 4 percentage points in the median, but by 19 to 28 in copper, TiN and AuAl₂, and in an earlier test by 38 in VN."}, "notes": ["The spectrum is that of independent particles, without local fields or spin–orbit coupling. The free electrons' damping isn't calculated, but taken as 0.1 eV. The transitions between bands are smeared by 0.1 eV, and their lifetimes, which would smooth peaks and dips, are left out.", "A reflectance is a flat surface's at normal incidence, and the colour is that of its mirror reflection in daylight. They and ε are means over polarisations. The film is free-standing and has that mean ε, and the sunlight is AM1.5G. The sphere is far smaller than the wavelength, and a value for a range is a mean over photon energy.", "These are the figures of the magnetic order that is given, and can change much with that order. The plasma energy and colour can be far off if the moments are false.", "The lowest plasmon is taken as the first energy at which ε₁ rises through zero with an ε₂ under 2, or under 5 if that zero is sharp. The strongest peak of energy loss can lie far higher. Over 8 eV ε₁ often grazes zero, so the plasmon can be many eV wide, and another zero could have counted. Its energy hasn't been tested against measurement.", "The remaining notes are on the crystal's structure and ground state.", "r²SCAN can give a metal moments that are too large, or that the real one lacks, and can choose the wrong order."], "values": {"unscreened_plasma_energy_of_free_electrons_eV": 3.89, "least_unscreened_plasma_energy_over_polarisations_eV": 2.91, "polarisation_of_plasmon_and_onset": "along c", "lowest_plasmon_eV": 14.76, "interband_onset_eV": null, "reflectance_percent": {"450 nm": 49, "550 nm": 52, "633 nm": 51, "650 nm": 51}, "permittivity_at_633_nm": {"ε1": 0.97, "ε2": 17}, "interband_ε2": {"0.5 eV": 35, "0.75 eV": 27, "1 eV": 31, "1.25 eV": 34, "1.5 eV": 23, "2 eV": 17, "3 eV": 9.0, "5 eV": 16}, "colour_CIELAB": {"L*": 77, "a*": -2, "b*": 2, "C*": 3}, "sunlight_absorbed_by_an_opaque_piece_percent": 45, "daylight_through_a_10_nm_film_percent": 26, "width_of_hyperbolic_range_eV": 0.0, "absorption_of_a_small_sphere_in_water_um2_per_um3": {"400 to 700 nm": 19, "700 to 1350 nm": 5.3}, "mean_interband_ε2_from_800_to_2500_nm": 30}, "structure": {"cell": {"a": 7.38, "c": 2.983}, "sites": [["Sc", "1a", 0, 0, 0], ["Ti", "2c", "1/3", "2/3", 0], ["Zn", "6k", 0.3366, 0, 0.5]], "relaxed_in": "r²SCAN", "starting_structure": "a calculated one from the Alexandria database"}, "ground_state": {"method": "r²SCAN", "program": "dft", "energy_above_hull_meV_per_atom": 47, "magnetic_order": "antiferromagnetic"}, "notes_on_the_results": {"notes": ["The free electrons' plasma energy is 3.89 eV (2.9 across c and 5.3 along c). The plasmon is given for light polarised along c, where the crystal conducts best. That polarisation's ε₁ first rises through zero at 3.27 eV, but with an ε₂ of 6.9 that is too damped to count as a plasmon. The lowest zero that is sharp, or has little loss, is the plasmon at 14.76 eV.", "Up to 8 eV, the mean ε₂ of the transitions between bands has local peaks of 35 at 1.2 eV and 16 at 5.0 eV. For light polarised along c, the ε₂ of the transitions between bands is already over 1 at 0.3 eV, the lowest energy that is looked at, so no onset is given. A clear window, in which it stays under 1 just above the plasmon, is looked for only where the plasmon lies under 5 eV.", "At 633 nm, by axis, ε is 3.7 + 18i across c and −4.5 + 15i along c. Depending on the polarisation, it reflects 49% across c and 56% along c, a contrast of 7 points.", "Between 0.5 and 5 eV, a small sphere of it in water absorbs with its most prominent peak at 3.12 eV, where its cross-section for each volume is 36 μm² per μm³ and ε is −1.2 + 7.8i for the polarisation that absorbs most. The sphere's plasmon needs ε₁ near −3.5 and a small ε₂.", "From 0.46 eV to 1.27 eV, ε₁ is negative for one polarisation and positive for another, and that is the widest of several such stretches. But to count as hyperbolic it has to be larger in size than ε₂ in both, and no such range is 0.05 eV wide. Within that stretch it comes nearest at 0.87 eV, where ε is 16 + 25i across c and −19 + 31i along c."]}, "run_times": {"this_property": ["r²SCAN single point with independent-particle optics (9 atoms, 833 k-points, 114 bands, k·p interpolation between the k-points, spin-polarised): 3.0 min on 4 vCPUs (AMD EPYC)."]}}